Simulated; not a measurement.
{"material": "amorphous SiO₂/largely crystalline HfO₂ with an oxide layer of 75% Ti and 25% Ce", "family": "dipole layers between amorphous silica and largely crystalline hafnia", "design": {"dopant": "Ti", "codopant": "Ce", "share": 25}, "added_cations_1e14_per_cm2": {"Ce": 1.81, "Ti": 5.44}, "method": "Learned potentials made this structure. NEP89 quenched the two films, and PET-MAD relaxed them, and then, with every mass set to 25 u, melted the middle of the stack at 5000 K, held it at 3200 K for 4.5 ps, cooled it to 1400 K in 9 ps and then to 100 K, and relaxed it. r²SCAN at 500 eV (PAW, Γ point, dipole correction) then relaxed it for up to 12 steps, towards 0.12 eV/Å. Atoms tagged 0 stayed where the potentials put them, and those tagged 2 moved as one body. The undoped stacks' and crystalline oxides' values were calculated beforehand in the DFT code, with the same PAW files. A threshold shift is the vacuum step of a blank, which is the same stack with a layer of HfO₂, less this stack's.", "check_against_measurements": "This method missed its check: for six elements, differences between mean shifts were 0.32 V off, where 0.25 was allowed and predicting no change gives 0.44. That supports a large change's direction, and not its size. The other quantities are unchecked. No measured shift was compared for Ce. Measured with Ti alone, in other stacks: about +0.25 V for 1 nm of its oxide (Maeng et al., Applied Physics Letters 96, 082905, 2010).", "limits": "There is no silicon channel, gate metal or fixed charge, and the layer was put at the interface by hand. The potentials have no explicit long-range electrostatics. PET-MAD's energies favour large dipoles more than r²SCAN's do, so it probably exaggerates differences between layers. The slab's free faces can set its gap. The melt's height is fixed by an assumed volume for each oxide, which the added thickness mostly repeats.", "note": "This is one small glass. Its step scatters from glass to glass by 0.6 to 1.2 V, depending on the layer, so only the mean of many is a prediction. A state's shares are as the DFT code divides it among the atoms, and another division would give other shares.", "zero_of_the_shifts": "The blank only adds HfO₂ to HfO₂, which should shift nothing, yet its vacuum step lies 0.26 ± 0.05 V from that of the stack with no layer, for an unknown cause. So the zero of these shifts is unsure by about that much, and those from the blank were mostly more negative than the measured ones.", "threshold_shift_of_all_cells_V": {"mean": -0.278, "standard_error": 0.061, "cells": 122, "mean_from_the_stack_with_no_layer": -0.015}, "r2SCAN": {"vacuum_step_hafnia_less_silica_eV": -1.202, "slab_gap_eV": 1.425, "highest_filled_state_shares": {"Si": 0.0, "O": 0.96, "Hf": 0.04, "Ti": 0.0, "Ce": 0.0}, "lowest_empty_state_shares": {"Si": 0.0, "O": 0.03, "Hf": 0.0, "Ti": 0.0, "Ce": 0.96}, "threshold_shift_V": -0.94, "largest_force_left_eV_per_angstrom": 0.105, "dopants": {"Ce": {"effective_coordination_number": 3.98, "oxygen_bond_angstrom": 2.165, "share_of_its_oxygens_on_Si": 0.44, "share_of_its_oxygens_on_Hf": 0.44}, "Ti": {"effective_coordination_number": 4.74, "oxygen_bond_angstrom": 1.888, "share_of_its_oxygens_on_Si": 0.28, "share_of_its_oxygens_on_Hf": 0.56}}, "Si_O_Si_bridges": 41, "oxygens_on_one_Si": 14, "O_O_bonds": 0}, "structure_from_the_learned_potentials": {"cell_angstrom": [10.5, 10.5, 29.0], "elements": "Si Si O O O Si O Si Si O O Si O O Si O O O O O O Si O O Si Si Si Si O O O Si O O O O Si O Si O O O O O Si O O O Si O O Si O Si O O Si O O O Si O Si O O O O O Si O Si O Hf O Hf O O O O O O O O O Hf Hf Hf Hf O O O O O O O Hf Hf Hf O O O O O Hf Hf O O O O Hf O Hf O O O Hf O Hf Hf O Hf O O Hf O O O O Hf Hf Hf O Hf O O O O O Hf O Hf O O O O O O O O O O Ti Ce O O O O Ti Ti O O Ti Ti O O O Ce Ti", "tags": "110100111011100001001011010000100110001000000011011111000101111100111011111111111121212121222112112221222221222212122122121212212121112121111222111111111111111111111111", "positions_angstrom": [[10.282, 7.729, 12.169], [5.708, 7.515, 9.454], [6.332, 1.3, 5.151], [2.88, 3.954, 12.672], [5.314, 8.679, 8.359], [4.929, 1.329, 6.005], [4.754, 1.641, 12.065], [8.004, 3.496, 10.462], [1.151, 10.29, 11.846], [9.841, 3.925, 6.878], [6.504, 3.061, 10.862], [7.357, 10.489, 12.887], [9.199, 9.777, 16.394], [1.359, 10.039, 5.398], [8.41, 9.022, 7.345], [3.289, 8.158, 5.578], [5.456, 6.79, 6.374], [8.486, 4.551, 11.586], [3.045, 9.826, 7.591], [9.927, 9.384, 6.916], [4.467, 6.626, 9.971], [8.284, 3.799, 7.34], [2.955, 2.464, 10.439], [9.695, 4.189, 16.429], [10.483, 0.13, 6.043], [0.847, 7.321, 16.412], [7.74, 1.018, 5.926], [6.879, 6.454, 7.069], [4.402, 2.863, 6.085], [0.426, 1.409, 6.913], [0.56, 0.736, 10.636], [3.821, 6.833, 6.357], [3.861, 0.31, 5.315], [5.808, 3.85, 13.337], [7.908, 5.383, 14.919], [8.003, 7.577, 6.74], [0.567, 2.962, 7.304], [3.082, 6.84, 7.836], [0.108, 2.251, 10.321], [7.867, 2.301, 6.912], [8.279, 9.181, 8.937], [9.19, 0.723, 5.172], [6.716, 6.516, 8.688], [3.444, 5.372, 5.731], [4.472, 10.071, 8.364], [1.948, 3.514, 6.73], [6.147, 5.391, 19.663], [4.289, 0.166, 9.848], [2.856, 9.693, 5.96], [9.792, 8.288, 13.608], [9.015, 2.225, 10.548], [3.43, 5.761, 9.062], [6.509, 8.19, 10.661], [8.818, 5.539, 16.244], [8.104, 3.951, 8.932], [0.556, 2.949, 8.922], [3.469, 4.04, 6.68], [0.924, 8.708, 11.535], [7.447, 10.14, 6.707], [1.114, 8.716, 15.627], [5.996, 2.61, 12.341], [2.719, 0.141, 11.853], [2.32, 3.793, 11.179], [0.717, 3.37, 11.382], [3.98, 4.497, 8.185], [5.157, 0.792, 7.538], [2.436, 5.084, 10.168], [7.99, 10.139, 11.442], [3.677, 1.111, 11.012], [7.414, 4.981, 6.644], [8.006, 8.814, 10.502], [9.069, 7.751, 11.074], [7.772, 6.665, 19.669], [0.566, 0.099, 13.308], [7.54, 1.474, 19.73], [2.277, 7.976, 20.18], [0.753, 4.919, 18.37], [0.714, 3.361, 14.257], [5.988, 7.986, 20.151], [4.166, 3.079, 18.223], [2.714, 5.574, 19.481], [9.405, 2.718, 20.22], [2.387, 9.633, 23.84], [7.634, 8.095, 18.212], [2.384, 2.949, 22.315], [2.734, 4.735, 17.464], [5.884, 8.198, 22.32], [9.31, 9.382, 18.453], [4.135, 6.794, 21.834], [5.846, 2.74, 20.2], [9.386, 9.629, 23.845], [7.634, 9.316, 22.028], [2.384, 1.573, 23.787], [9.474, 7.984, 20.086], [7.586, 2.916, 18.338], [4.137, 0.284, 23.412], [2.357, 9.242, 18.539], [9.443, 3.989, 18.56], [2.385, 6.823, 23.79], [0.635, 9.316, 22.024], [0.638, 6.795, 21.833], [8.953, 2.117, 15.37], [0.635, 4.066, 22.022], [5.885, 2.95, 22.315], [7.636, 0.282, 23.413], [2.383, 4.381, 23.841], [7.633, 6.796, 21.834], [5.477, 6.97, 14.824], [4.134, 1.545, 21.831], [7.635, 5.533, 23.413], [0.637, 1.544, 21.829], [9.385, 2.949, 22.314], [9.404, 5.45, 20.014], [5.886, 4.378, 23.844], [5.549, 0.316, 19.45], [4.135, 5.533, 23.416], [7.636, 1.545, 21.83], [5.949, 9.224, 18.304], [0.636, 5.532, 23.412], [9.386, 6.82, 23.788], [0.617, 1.33, 19.712], [4.135, 4.067, 22.027], [9.895, 6.734, 15.977], [9.385, 8.199, 22.319], [2.24, 2.678, 20.198], [4.138, 9.319, 22.023], [9.385, 1.569, 23.783], [1.935, 3.204, 16.395], [2.386, 8.199, 22.318], [4.022, 1.723, 19.747], [0.636, 0.284, 23.411], [2.6, 0.238, 19.794], [4.42, 6.596, 19.59], [0.628, 10.259, 18.385], [5.884, 9.627, 23.849], [7.07, 1.597, 13.044], [9.386, 4.379, 23.842], [0.017, 2.281, 17.985], [5.735, 4.981, 14.959], [8.152, 5.587, 17.749], [0.776, 6.446, 19.732], [5.886, 1.567, 23.782], [7.636, 4.067, 22.025], [5.882, 6.818, 23.79], [6.083, 9.581, 13.278], [8.365, 10.332, 14.136], [0.679, 7.762, 18.034], [0.772, 0.774, 15.671], [3.566, 9.234, 14.566], [2.072, 6.306, 16.397], [9.265, 0.254, 19.953], [5.264, 8.748, 14.71], [7.552, 0.933, 15.997], [0.234, 6.202, 12.465], [3.157, 10.415, 17.047], [7.611, 0.158, 18.125], [3.782, 4.493, 15.326], [2.548, 0.045, 15.391], [5.794, 3.987, 18.236], [5.938, 9.629, 16.25], [3.196, 1.606, 14.617], [10.119, 9.709, 14.72], [2.659, 3.32, 14.471], [4.654, 5.528, 17.758], [6.184, 3.744, 16.459], [4.184, 8.186, 18.282], [9.736, 4.544, 13.264], [0.247, 2.47, 16.079]]}, "structure_after_r2SCAN": {"cell_angstrom": [10.5, 10.5, 29.0], "elements": "Si Si O O O Si O Si Si O O Si O O Si O O O O O O Si O O Si Si Si Si O O O Si O O O O Si O Si O O O O O Si O O O Si O O Si O Si O O Si O O O Si O Si O O O O O Si O Si O Hf O Hf O O O O O O O O O Hf Hf Hf Hf O O O O O O O Hf Hf Hf O O O O O Hf Hf O O O O Hf O Hf O O O Hf O Hf Hf O Hf O O Hf O O O O Hf Hf Hf O Hf O O O O O Hf O Hf O O O O O O O O O O Ti Ce O O O O Ti Ti O O Ti Ti O O O Ce Ti", "tags": "110100111011100001001011010000100110001000000011011111000101111100111011111111111121212121222112112221222221222212122122121212212121112121111222111111111111111111111111", "positions_angstrom": [[10.367, 7.825, 12.178], [5.726, 7.526, 9.462], [6.332, 1.3, 5.151], [3.039, 4.137, 12.565], [5.314, 8.679, 8.359], [4.929, 1.329, 6.005], [4.838, 1.718, 12.057], [8.052, 3.57, 10.473], [1.227, 10.37, 11.742], [9.841, 3.925, 6.878], [6.54, 3.17, 10.852], [7.464, 10.645, 12.806], [9.38, 10.296, 16.288], [1.359, 10.039, 5.398], [8.41, 9.022, 7.345], [3.289, 8.158, 5.578], [5.456, 6.79, 6.374], [8.548, 4.668, 11.546], [3.045, 9.826, 7.591], [9.927, 9.384, 6.916], [4.487, 6.622, 9.97], [8.284, 3.799, 7.34], [3.054, 2.533, 10.405], [9.85, 4.625, 16.267], [10.483, 0.13, 6.043], [1.019, 7.73, 16.346], [7.74, 1.018, 5.926], [6.879, 6.454, 7.069], [4.402, 2.863, 6.085], [0.426, 1.409, 6.913], [0.62, 0.76, 10.513], [3.821, 6.833, 6.357], [3.861, 0.31, 5.315], [5.921, 3.986, 13.33], [8.082, 5.78, 14.762], [8.003, 7.577, 6.74], [0.567, 2.962, 7.304], [3.082, 6.84, 7.836], [0.148, 2.289, 10.33], [7.867, 2.301, 6.912], [8.279, 9.181, 8.937], [9.19, 0.723, 5.172], [6.716, 6.516, 8.688], [3.444, 5.372, 5.731], [4.472, 10.071, 8.364], [1.948, 3.514, 6.73], [6.299, 5.934, 19.572], [4.34, 0.19, 9.846], [2.856, 9.693, 5.96], [9.991, 8.49, 13.601], [9.067, 2.305, 10.639], [3.444, 5.776, 9.048], [6.543, 8.196, 10.668], [8.976, 5.987, 16.105], [8.104, 3.951, 8.932], [0.556, 2.949, 8.922], [3.469, 4.04, 6.68], [1.013, 8.779, 11.499], [7.447, 10.14, 6.707], [1.291, 9.139, 15.581], [6.043, 2.736, 12.332], [2.786, 0.233, 11.831], [2.384, 3.848, 11.136], [0.813, 3.366, 11.399], [3.98, 4.497, 8.185], [5.157, 0.792, 7.538], [2.397, 5.127, 10.11], [8.028, 10.24, 11.356], [3.768, 1.183, 10.991], [7.414, 4.981, 6.644], [8.025, 8.854, 10.505], [9.114, 7.852, 11.131], [7.93, 7.177, 19.545], [0.601, 0.345, 13.147], [7.682, 1.991, 19.594], [2.469, 8.468, 20.056], [0.911, 5.375, 18.262], [0.927, 3.732, 14.173], [6.136, 8.524, 20.016], [4.328, 3.555, 18.085], [2.847, 6.051, 19.422], [9.595, 3.239, 20.085], [2.545, 10.184, 23.705], [7.794, 8.605, 18.091], [2.542, 3.5, 22.18], [2.868, 5.154, 17.413], [6.042, 8.749, 22.185], [9.456, 9.893, 18.365], [4.293, 7.346, 21.699], [5.982, 3.288, 20.053], [9.544, 10.18, 23.71], [7.792, 9.868, 21.893], [2.542, 2.124, 23.652], [9.622, 8.508, 19.968], [7.743, 3.449, 18.252], [4.295, 0.835, 23.277], [2.516, 9.74, 18.443], [9.589, 4.48, 18.424], [2.543, 7.374, 23.655], [0.793, 9.867, 21.89], [0.796, 7.347, 21.698], [9.156, 2.553, 15.057], [0.793, 4.618, 21.887], [6.043, 3.501, 22.18], [7.794, 0.833, 23.278], [2.54, 4.932, 23.706], [7.791, 7.348, 21.699], [5.608, 7.303, 14.788], [4.292, 2.096, 21.696], [7.793, 6.084, 23.278], [0.795, 2.096, 21.694], [9.543, 3.5, 22.179], [9.548, 5.961, 19.872], [6.044, 4.929, 23.709], [5.722, 0.845, 19.326], [4.292, 6.084, 23.281], [7.794, 2.096, 21.695], [6.106, 9.727, 18.2], [0.794, 6.083, 23.278], [9.543, 7.371, 23.653], [0.772, 1.834, 19.601], [4.293, 4.618, 21.892], [10.045, 7.197, 15.927], [9.543, 8.75, 22.184], [2.387, 3.194, 20.03], [4.296, 9.87, 21.888], [9.543, 2.12, 23.648], [2.089, 3.622, 16.31], [2.544, 8.75, 22.183], [4.17, 2.221, 19.618], [0.794, 0.835, 23.276], [2.759, 0.73, 19.704], [4.535, 7.125, 19.486], [0.785, 10.738, 18.299], [6.042, 10.178, 23.714], [7.167, 1.749, 13.009], [9.544, 4.93, 23.707], [0.112, 2.714, 17.835], [5.899, 5.326, 14.82], [8.305, 6.067, 17.6], [0.937, 6.916, 19.629], [6.044, 2.118, 23.647], [7.794, 4.618, 21.89], [6.04, 7.369, 23.655], [6.184, 9.762, 13.195], [8.506, 10.513, 14.029], [0.871, 8.21, 17.95], [0.98, 1.184, 15.496], [3.699, 9.618, 14.546], [2.23, 6.703, 16.297], [9.398, 0.774, 19.839], [5.38, 9.072, 14.685], [7.786, 1.274, 15.794], [0.27, 6.292, 12.497], [3.369, 10.942, 17.006], [7.76, 0.676, 17.974], [3.957, 4.907, 15.219], [2.77, 0.499, 15.345], [5.943, 4.51, 18.186], [6.136, 10.049, 16.123], [3.496, 2.013, 14.584], [10.314, 9.99, 14.592], [2.874, 3.698, 14.407], [4.753, 6.011, 17.716], [6.352, 4.294, 16.399], [4.341, 8.692, 18.152], [9.749, 4.607, 13.268], [0.418, 2.863, 15.963]]}, "run_times": ["melt and quench of 2 cells with the learned potential PET-MAD, 64 runs (168 atoms): 2,931 to 5,860 s each on 4 vCPUs (AMD EPYC).", "r²SCAN relaxation, 128 runs (168 atoms): 215 to 11,271 s each on 16 vCPUs (AMD EPYC, Intel Xeon).", "HSE06 single point, 4 runs (168 atoms): 455 to 694 s each on 16 vCPUs (AMD EPYC)."]}